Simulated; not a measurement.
{"formula": "TlYBr4", "space_group": "C2/m", "property": "one free layer's structure and bands, and the energy to peel it off the crystal", "method": {"name": "r²SCAN+rVV10, with HSE06 for the gap that is marked so", "program": "dft", "known_error": "In our tests its exfoliation energies lay within the wide scatter of measurements for three crystals and 35% under the one measurement for a fourth, the gaps of 11 monolayers were on average a fifth narrower than tunnelling spectra give on a substrate (which itself narrows them), and the ionisation energies of three dichalcogenides were within 0.15 eV of the usual values on a substrate, so that with the narrow gaps their affinities came out 0.4 to 0.6 eV too large, while wide-gap BN's ionisation energy was 1.5 eV too small. Those tests were all without HSE06."}, "notes": ["X lies along the layer's a, and Y along its b.", "The layer's other figures leave out spin–orbit coupling.", "The shortest contact between the crystal's layers is Br–Br.", "The layer was relaxed with about 14 Å of vacuum between its images, keeping its symmetry, and wasn't tested for distortions or unstable vibrations. Its cell is converged to about 0.3% by its stress, with any steps made between relaxations in fixed cells.", "The space group and the ground state are the bulk crystal's, as are the sizes of the errors in the later notes, though their warnings about the method hold for the layer too.", "The remaining notes are on the crystal's structure and ground state.", "The gap of a halide in r²SCAN+rVV10 is typically 25 to 35% too narrow, by our tests."], "caution": "Some of these results are doubtful; see the notes after them.", "values": {"exfoliation_energy_meV_per_Å2": 11.1, "exfoliation_energy_meV_per_atom": 64, "layer_band_gap_eV": 3.11, "layer_gap_is_direct": true, "layer_valence_top_at": "Y", "layer_conduction_bottom_at": "Y", "layer_band_gap_hse06_eV": 3.69, "layer_band_gap_with_spin_orbit_eV": 3.06, "layer_ionisation_energy_eV": 6.76, "layer_electron_affinity_eV": 3.65, "layer_magnetic_order": "none", "layer_thickness_between_outermost_nuclei_Å": 3.22, "layer_strain_when_freed_percent": {"least": -0.7, "greatest": -0.5}, "layer_spacing_in_the_crystal_Å": 5.97, "shortest_contact_between_layers_Å": 3.71}, "structure": {"free_layer": {"layer_group_in_its_standard_setting": "p2/m11", "cell": {"a": 4.186, "b": 8.237, "gamma": 90.0}, "columns": ["element", "x", "y", "height_Å"], "atoms": [["Tl", 0.0, 0.0, 0.0], ["Y", 0.5, 0.5, 0.0], ["Br", 0.5, 0.7688, -1.608], ["Br", 0.0, 0.3631, -1.57], ["Br", 0.0, 0.6369, 1.57], ["Br", 0.5, 0.2312, 1.608]], "relaxed_in": "r²SCAN+rVV10"}, "bulk_crystal": {"cell": {"a": 12.388, "b": 4.206, "c": 8.294, "beta": 105.35}, "sites": [["Tl", "2a", 0, 0, 0], ["Y", "2d", 0, 0.5, 0.5], ["Br", "4i", 0.1255, 0, 0.4083], ["Br", "4i", 0.3625, 0, 0.1798]], "relaxed_in": "r²SCAN+rVV10", "starting_structure": "a calculated one from the Alexandria database"}}, "ground_state": {"method": "r²SCAN+rVV10", "program": "dft", "energy_above_hull_meV_per_atom": 57, "magnetic_order": "none"}, "notes_on_the_results": {"notes": ["Where the edges lie is less sure than the gap, since other valleys may come close.", "In HSE06, by the DFT code, at the same positions and without spin–orbit coupling, the layer's gap is 3.69 eV, direct or nearly so. The crystal's gap in HSE06 is 3.55 eV.", "In the DFT code's r²SCAN+rVV10, the layer's gap is 3.06 eV with spin–orbit coupling and 3.11 eV without."]}, "run_times": {"this_property": ["r²SCAN+rVV10 single point, 14 runs (6 atoms): from 9 s to 13 s (both of those: 90 k-points) on 4 vCPUs (Intel Xeon), summing to 2.5 min.", "r²SCAN+rVV10 relaxation in a fixed cell, 4 runs (6 atoms, 18 k-points, cell with vacuum): from 15 s to 21 s (both of those: 4 steps) on 4 vCPUs (Intel Xeon), summing to 71 s.", "r²SCAN+rVV10 single point with band energies, 4 runs (6 atoms, cell with vacuum): from 8 s (16 k-points, bands at 46 k-points) to 12 s (18 k-points, bands at 46 k-points) on 16 vCPUs (Intel Xeon), summing to 40 s.", "HSE06 single point with band energies, 2 runs (6 atoms, bands at 2 k-points): 13 s (60 k-points) and 17 s (15 k-points, cell with vacuum) on 16 vCPUs (Intel Xeon).", "r²SCAN+rVV10+SOC single point with band energies (6 atoms, 15 k-points, bands at 12 k-points, cell with vacuum): 9 s on 16 vCPUs (Intel Xeon).", "Together these used 36 vCPU-minutes."]}}